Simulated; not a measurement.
{"material": "amorphous La₀.₇Al₀.₃O₁.₅ on 4H-SiC", "family": "amorphous insulators on GaN and silicon carbide", "design": {"channel": "4H-SiC", "host": "La", "guest": "Al", "share": 0.3, "nitrogen": 0}, "what": "one cell of amorphous La₀.₇Al₀.₃O₁.₅", "formula": "Al12La28O60", "method": "Quenched from the melt with the learned potential PET-MAD, which also gave the vibrations, and relaxed with its cell in r²SCAN (our DFT code). The gap with vibrations is from one snapshot, so its difference from the gap at rest is noisy. A gap is at Γ. It passes over one filled level for every 20 anions, and up to as many empty ones that are spread over fewer than ten atoms. The optical permittivity is from r²SCAN in VASP.", "check_against_measurements": {"summary": "Barriers for holes were compared with 18 photoemission values from three groups, mostly of simple oxides on GaN. A change of insulator within one group's values was 0.63 eV off, against 1.03 eV for predicting no change, but among the metal oxides alone it was hardly better than predicting no change. Barriers for electrons failed the same check (1.6 eV off, no better than no change), and oxynitrides, the interface's own dipole and the other properties are unchecked.", "properties": {"barrier for holes": {"bar": "missed, with an error in a change of 0.63 eV, where 0.5 was allowed and predicting no change gives 1.03", "least_change_taken_as_resolved": "0.65 eV"}}, "failed": {"barrier for electrons": "an error in a change of 1.63 eV, against a bar of 0.50 and 1.60 for predicting no change"}}, "known_limit": "Against 12 measured cases on GaN and SiC, ten of this method's conduction edges were within about 0.8 eV, as often high as low. MgO's was about 3 eV too low, and that of an oxide of Al and Ti 1.5 eV too high. So a change in the barrier for electrons between insulators was no better than predicting none.", "caveats": ["By our own rule, a cell is partly crystallised if its cations' strongest Bragg peak is over half a perfect crystal's. Glassy ones have 0.15 to 0.4 of it, and some lie between.", "The hybrid's gaps of these glasses can miss those of real films by about 2 eV either way. Silica's is 9.9 eV against a measured 8.9 (Afanas'ev and Stesmans, 2000), and MgO's barriers on GaN are 2.3 eV for holes and 0.1 for electrons, against a measured 1.2 and 2.8 (Supardan and colleagues, 2019)."], "quench_ps": 14.1, "partly_crystallised": false, "density_g_cm3": 5.306, "optical_permittivity_zz": 3.713, "gap_ev": {"r2scan": 4.095, "hse06": 5.117, "dielectric_dependent_pbe0": 6.029, "dielectric_dependent_pbe0_with_vibrations": 5.659}, "cations": {"Al": {"anions_around": 4.0, "median_bond_angstrom": 1.767}, "La": {"anions_around": 6.607, "median_bond_angstrom": 2.485}}, "largest_force_left_ev_angstrom": 0.043, "structure_from_learned_potential": {"lattice_angstrom": [[11.704, 0.0, 0.0], [0.0, 11.704, 0.0], [0.0, 0.0, 11.704]], "sites_fractional": [["Al", 0.2385, 0.7822, 0.6272], ["O", 0.0108, 0.3717, 0.165], ["O", 0.1326, 0.9361, 0.3426], ["La", 0.8189, 0.216, 0.4564], ["Al", 0.1253, 0.2479, 0.4664], ["La", 0.7053, 0.0602, 0.1349], ["La", 0.5943, 0.8716, 0.7632], ["La", 0.316, 0.0053, 0.3989], ["O", 0.9645, 0.6367, 0.4669], ["O", 0.658, 0.2166, 0.9987], ["O", 0.1161, 0.3637, 0.7584], ["La", 0.5993, 0.5133, 0.34], ["O", 0.7552, 0.9055, 0.2625], ["La", 0.8114, 0.6985, 0.1839], ["O", 0.2337, 0.4896, 0.08], ["La", 0.7824, 0.7116, 0.5144], ["La", 0.121, 0.7715, 0.8459], ["O", 0.1644, 0.2745, 0.9695], ["Al", 0.1412, 0.2203, 0.7109], ["La", 0.958, 0.9871, 0.6526], ["O", 0.6762, 0.6925, 0.336], ["O", 0.3779, 0.6286, 0.1776], ["La", 0.9928, 0.4702, 0.3517], ["O", 0.8551, 0.1927, 0.1994], ["La", 0.0202, 0.1237, 0.96], ["Al", 0.4038, 0.0074, 0.1299], ["O", 0.6695, 0.1365, 0.3357], ["O", 0.4964, 0.0457, 0.7621], ["La", 0.6541, 0.9838, 0.4593], ["Al", 0.5677, 0.5846, 0.9642], ["Al", 0.9969, 0.232, 0.2162], ["O", 0.68, 0.5393, 0.5224], ["La", 0.9429, 0.9785, 0.28], ["O", 0.0648, 0.181, 0.5854], ["Al", 0.5558, 0.3242, 0.0371], ["Al", 0.8481, 0.932, 0.9099], ["O", 0.0979, 0.8433, 0.6141], ["La", 0.2647, 0.2484, 0.1317], ["O", 0.5938, 0.3521, 0.184], ["O", 0.617, 0.649, 0.8338], ["La", 0.5199, 0.7823, 0.2089], ["O", 0.3117, 0.8144, 0.5012], ["O", 0.538, 0.7503, 0.6095], ["O", 0.3902, 0.1144, 0.233], ["O", 0.6201, 0.4426, 0.9681], ["La", 0.1628, 0.88, 0.127], ["La", 0.496, 0.2427, 0.3339], ["O", 0.0853, 0.1243, 0.1625], ["O", 0.5388, 0.9557, 0.1027], ["O", 0.9334, 0.8357, 0.8293], ["O", 0.8795, 0.0249, 0.463], ["O", 0.8803, 0.3944, 0.5362], ["La", 0.0439, 0.4455, 0.9715], ["O", 0.397, 0.4233, 0.6848], ["O", 0.3101, 0.0551, 0.0278], ["La", 0.1163, 0.7471, 0.4063], ["Al", 0.2811, 0.5206, 0.2257], ["O", 0.4148, 0.2965, 0.0013], ["O", 0.1779, 0.5704, 0.3223], ["O", 0.6802, 0.3916, 0.707], ["O", 0.8059, 0.5022, 0.2693], ["O", 0.8732, 0.5635, 0.0319], ["O", 0.0137, 0.2484, 0.3638], ["O", 0.8835, 0.9803, 0.0493], ["O", 0.2947, 0.8384, 0.7535], ["O", 0.5079, 0.3676, 0.4804], ["La", 0.31, 0.3809, 0.8534], ["O", 0.8364, 0.5833, 0.6775], ["Al", 0.4531, 0.7576, 0.4861], ["Al", 0.3164, 0.6145, 0.0386], ["O", 0.7515, 0.8748, 0.6236], ["La", 0.0397, 0.5174, 0.6482], ["O", 0.6256, 0.6577, 0.0842], ["La", 0.5398, 0.5528, 0.6751], ["O", 0.9916, 0.7818, 0.2372], ["O", 0.2946, 0.2085, 0.7297], ["O", 0.1231, 0.9383, 0.9512], ["La", 0.3007, 0.0292, 0.833], ["O", 0.2595, 0.2008, 0.4265], ["O", 0.3453, 0.3994, 0.2833], ["La", 0.3183, 0.4603, 0.4901], ["O", 0.0264, 0.5928, 0.8356], ["O", 0.7222, 0.8547, 0.9101], ["O", 0.1289, 0.3982, 0.4966], ["O", 0.8956, 0.3066, 0.9323], ["La", 0.7493, 0.2344, 0.8186], ["O", 0.8563, 0.0604, 0.8271], ["O", 0.2084, 0.6329, 0.615], ["Al", 0.7722, 0.461, 0.6127], ["O", 0.4453, 0.614, 0.4409], ["O", 0.2186, 0.7228, 0.0137], ["La", 0.8213, 0.6629, 0.8627], ["O", 0.4831, 0.0967, 0.4876], ["O", 0.3415, 0.8922, 0.2074], ["O", 0.7051, 0.1611, 0.6078], ["La", 0.4991, 0.2125, 0.64], ["O", 0.4167, 0.5748, 0.9368], ["O", 0.1015, 0.0941, 0.7832], ["La", 0.7906, 0.3845, 0.1044], ["O", 0.5033, 0.8655, 0.3936]]}, "structure_after_r2scan": {"lattice_angstrom": [[11.674, 0.223, -0.316], [0.223, 11.717, -0.432], [-0.316, -0.432, 11.863]], "sites_fractional": [["Al", 0.2464, 0.7865, 0.6342], ["O", 0.0278, 0.364, 0.1693], ["O", 0.1423, 0.9303, 0.3274], ["La", 0.8585, 0.206, 0.4823], ["Al", 0.1331, 0.2486, 0.476], ["La", 0.715, 0.061, 0.1241], ["La", 0.5836, 0.8852, 0.7505], ["La", 0.3283, 0.9984, 0.394], ["O", 0.9665, 0.6374, 0.4745], ["O", 0.6541, 0.2034, 0.9978], ["O", 0.1006, 0.3763, 0.7643], ["La", 0.588, 0.5231, 0.3219], ["O", 0.7398, 0.8983, 0.2523], ["La", 0.8078, 0.6903, 0.1854], ["O", 0.2279, 0.5033, 0.0795], ["La", 0.7774, 0.705, 0.5151], ["La", 0.1225, 0.7731, 0.841], ["O", 0.1578, 0.2732, 0.9623], ["Al", 0.1161, 0.229, 0.7189], ["La", 0.9306, 0.9808, 0.6676], ["O", 0.672, 0.6949, 0.3366], ["O", 0.3764, 0.6371, 0.1871], ["La", 0.9935, 0.4705, 0.3517], ["O", 0.87, 0.1932, 0.166], ["La", 0.0058, 0.1308, 0.9624], ["Al", 0.4104, 0.0248, 0.1353], ["O", 0.7062, 0.1411, 0.3411], ["O", 0.4796, 0.0555, 0.7426], ["La", 0.6714, 0.9778, 0.4409], ["Al", 0.5625, 0.5688, 0.9628], ["Al", 0.0085, 0.2264, 0.2137], ["O", 0.6785, 0.5291, 0.5068], ["La", 0.9411, 0.9663, 0.2783], ["O", 0.0544, 0.199, 0.5817], ["Al", 0.5521, 0.3134, 0.0363], ["Al", 0.8441, 0.9209, 0.9161], ["O", 0.1003, 0.8413, 0.6241], ["La", 0.2624, 0.2623, 0.128], ["O", 0.5952, 0.3491, 0.1819], ["O", 0.615, 0.6178, 0.8379], ["La", 0.5283, 0.7951, 0.205], ["O", 0.3121, 0.8207, 0.5108], ["O", 0.5349, 0.7389, 0.615], ["O", 0.3909, 0.136, 0.2392], ["O", 0.6113, 0.4233, 0.9652], ["La", 0.1732, 0.9131, 0.1156], ["La", 0.5244, 0.244, 0.3398], ["O", 0.1024, 0.1217, 0.1548], ["O", 0.5443, 0.9692, 0.1094], ["O", 0.9259, 0.8282, 0.8251], ["O", 0.8913, 0.9911, 0.4617], ["O", 0.893, 0.4019, 0.5247], ["La", 0.0375, 0.4482, 0.9667], ["O", 0.4005, 0.4099, 0.701], ["O", 0.3106, 0.0559, 0.0304], ["La", 0.1089, 0.757, 0.4159], ["Al", 0.2795, 0.5334, 0.2274], ["O", 0.4083, 0.2929, 0.0004], ["O", 0.1776, 0.5762, 0.3283], ["O", 0.6996, 0.3889, 0.6878], ["O", 0.8093, 0.503, 0.2622], ["O", 0.8674, 0.5591, 0.0269], ["O", 0.0282, 0.2343, 0.3607], ["O", 0.8928, 0.9542, 0.0585], ["O", 0.3029, 0.8468, 0.763], ["O", 0.4898, 0.3668, 0.4895], ["La", 0.306, 0.3886, 0.8599], ["O", 0.8349, 0.5869, 0.6719], ["Al", 0.4521, 0.7562, 0.4884], ["Al", 0.3131, 0.6227, 0.0465], ["O", 0.7365, 0.8812, 0.616], ["La", 0.044, 0.5269, 0.648], ["O", 0.6153, 0.6454, 0.0886], ["La", 0.5427, 0.5339, 0.6665], ["O", 0.9717, 0.7729, 0.2633], ["O", 0.2691, 0.2104, 0.7359], ["O", 0.1222, 0.9503, 0.9338], ["La", 0.2851, 0.039, 0.8366], ["O", 0.2724, 0.1898, 0.4731], ["O", 0.3452, 0.4083, 0.2784], ["La", 0.3146, 0.4753, 0.4808], ["O", 0.0271, 0.5975, 0.8413], ["O", 0.7148, 0.8501, 0.9052], ["O", 0.1358, 0.4001, 0.496], ["O", 0.8878, 0.3071, 0.9273], ["La", 0.7371, 0.2339, 0.8109], ["O", 0.8377, 0.053, 0.8538], ["O", 0.2224, 0.6353, 0.6204], ["Al", 0.7791, 0.4615, 0.5986], ["O", 0.4409, 0.6146, 0.4323], ["O", 0.2223, 0.7377, 0.0145], ["La", 0.8156, 0.6585, 0.861], ["O", 0.5062, 0.0977, 0.4693], ["O", 0.3541, 0.9121, 0.2053], ["O", 0.7941, 0.1421, 0.6379], ["La", 0.4298, 0.211, 0.621], ["O", 0.409, 0.5692, 0.9462], ["O", 0.0711, 0.1075, 0.7794], ["La", 0.7907, 0.3786, 0.0982], ["O", 0.5001, 0.859, 0.4012]]}, "run_times": ["r²SCAN and HSE06 on the channel's crystal in our DFT code (8 atoms): 8 s on 16 vCPUs (Intel Xeon).", "melt, quench and vibrations of the glass with PET-MAD, 6 runs (100 atoms): 1,392 to 1,941 s each on 4 vCPUs (AMD EPYC).", "r²SCAN relaxation of the glass in our DFT code, 6 runs (100 atoms): 110 to 1,092 s each on 16 vCPUs (AMD EPYC, Intel Xeon).", "levels of the glass in our DFT code, once with HSE06 and twice with dielectric-dependent PBE0, 6 runs (100 atoms): 223 to 820 s each on 16 vCPUs (AMD EPYC, Intel Xeon).", "melt and quench of the insulator on the channel with PET-MAD, 10 runs (270 atoms): 967 to 1,431 s each on 16 vCPUs (AMD EPYC).", "r²SCAN relaxation of the stack in our DFT code, 10 runs (366 atoms): 293 to 808 s each on 16 vCPUs (AMD EPYC, Intel Xeon)."]}